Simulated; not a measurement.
{"formula": "C18H24N2O4Pd", "space_group": "P-1", "property": "orbital make-up of the electronic states", "method": {"name": "r²SCAN+rVV10, with Löwdin's projections of the states", "program": "our DFT code", "known_error": "In our tests on 61 crystals, our DFT code and VASP agreed within 0.05 eV on a centre and 1 point on a share nine times in ten, but another choice of orbitals often changes a share by 10 to 60% of itself, and typically moves a centre by 0.1 eV, or by 0.3 for an early metal's d and 0.7 for a metal's p."}, "notes": ["Our DFT code projects the states on free atoms' orbitals, made orthogonal by Löwdin's method, and our own script averages over energy, so counts and shares are approximate.", "A shell's centre is the mean energy of the middle 80% of its filled states, over all its element's atoms, and its marks are the means around their 10% and 90% points. Its count includes its share of the bonds, so a formally empty shell has one too.", "Energies are from the valence-band top, and states are counted down to −12 eV. A shell may have gaps between its marks, so its centre is a mean and needn't be a level. Weight in a distant band can pull a mark far out, and the centre too.", "The shares of the highest filled and the lowest empty state are means over any states that are degenerate with them. Those within 0.3 eV can differ, since a flatter band nearby can outweigh that state.", "The rest of the states lies in shells that aren't named, such as most elements' outer s, or in no orbital, as between the atoms. Most metals' empty p shells aren't projected on, so their neighbours' counts and shares take in part of that weight.", "The remaining notes are on the crystal's structure and ground state.", "In a crystal of molecules, the gap in r²SCAN+rVV10 was typically 35 to 45% narrower than by G₀W₀ in our tests."], "caution": "Some of these results are doubtful; see the notes after them.", "values": {"filled_shells": {"N 2p": {"electrons_per_atom": 3.6, "centre_eV": -5.49, "lower_mark_eV": -10.7, "upper_mark_eV": -2.3}, "H 1s": {"electrons_per_atom": 0.7, "centre_eV": -5.47, "lower_mark_eV": -9.1, "upper_mark_eV": -3.6}, "Pd 4d": {"electrons_per_atom": 8.7, "centre_eV": -1.44, "lower_mark_eV": -5.2, "upper_mark_eV": -0.2}, "C 2p": {"electrons_per_atom": 2.8, "centre_eV": -5.24, "lower_mark_eV": -8.7, "upper_mark_eV": -2.1}, "O 2p": {"electrons_per_atom": 4.7, "centre_eV": -3.56, "lower_mark_eV": -7.5, "upper_mark_eV": -0.9}}, "shares_within_0.3_eV_of_the_valence_band_top_percent": {"Pd 4d": 63, "O 2p": 22, "N 2p": 3, "H 1s": 1, "C 2p": 1, "the rest": 9}, "shares_within_0.3_eV_of_the_conduction_band_bottom_percent": {"C 2p": 35, "Pd 4d": 26, "N 2p": 18, "O 2p": 10, "H 1s": 3, "the rest": 9}, "shares_of_the_highest_filled_state_percent": {"Pd 4d": 63, "O 2p": 23, "N 2p": 3, "H 1s": 1, "C 2p": 1, "the rest": 9}, "shares_of_the_lowest_empty_state_percent": {"C 2p": 66, "N 2p": 22, "H 1s": 6, "the rest": 5}}, "structure": {"cell": {"a": 8.266, "b": 8.211, "c": 8.378, "alpha": 90.2, "beta": 119.18, "gamma": 116.24}, "sites": [["N", "2i", 0.2658, 0.1273, 0.2713], ["H", "2i", -0.0009, 0.2538, 0.2485], ["H", "2i", 0.071, 0.9625, 0.6928], ["H", "2i", 0.0731, 0.2534, 0.4875], ["H", "2i", 0.13, 0.5815, 0.9274], ["H", "2i", 0.1665, 0.5416, 0.7407], ["H", "2i", 0.218, 0.7593, 0.4846], ["H", "2i", 0.2189, 0.6014, 0.2294], ["H", "2i", 0.3293, 0.8909, 0.1076], ["H", "2i", 0.3863, 0.6315, 0.9781], ["H", "2i", 0.3866, 0.0964, 0.0298], ["H", "2i", 0.434, 0.366, 0.6971], ["H", "2i", 0.3989, 0.9352, 0.7996], ["Pd", "1a", 0, 0, 0], ["C", "2i", 0.0528, 0.1873, 0.361], ["C", "2i", 0.1676, 0.3386, 0.8995], ["C", "2i", 0.2126, 0.5357, 0.886], ["C", "2i", 0.2606, 0.2072, 0.4088], ["C", "2i", 0.3625, 0.7641, 0.5113], ["C", "2i", 0.3641, 0.6784, 0.3698], ["C", "2i", 0.4453, 0.3056, 0.5903], ["C", "2i", 0.4428, 0.0426, 0.153], ["C", "2i", 0.4496, 0.1384, 0.309], ["O", "2i", 0.0521, 0.2608, 0.9697], ["O", "2i", 0.2419, 0.2652, 0.8468]], "relaxed_in": "r²SCAN+rVV10", "starting_structure": "a measured one from the Crystallography Open Database"}, "ground_state": {"method": "r²SCAN+rVV10", "program": "our DFT code", "energy_above_hull_meV_per_atom": 131, "magnetic_order": "none"}, "notes_on_the_results": {"notes": ["What a shell has below the lowest energy that is counted, as in the 2s bands of N, O and F, is left out, so its count can be short. That limit may run through a band here, so the marks and centres of N 2p may depend on it.", "The remaining notes are on the crystal's structure and ground state.", "Its volume ends 7% smaller than in the measured structure from which it began. The calculation leaves out thermal and zero-point expansion."]}, "run_times": {"this_property": ["Our DFT code, r²SCAN+rVV10 single point with density of states (49 atoms, 4×4×4 k-mesh, 576-point k-mesh for the density of states): 1.8 min on 16 vCPUs (AMD EPYC)."]}}